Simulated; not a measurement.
{"reaction": "[Ga(C₂H₄NO₂)(H₂O)₄]²⁺ + C₂H₄NO₂⁻ ⇌ [Ga(C₂H₄NO₂)₂(H₂O)₂]⁺ + 2 H₂O", "what": "Binding of C₂H₄NO₂⁻, to give Ga(III) with 2 × glycinate, at a net charge of +1", "ligand": {"name": "glycinate", "as_a_neutral_molecule": "C₂H₅NO₂", "SMILES_without_its_movable_protons,_and_with_its_donors_numbered": "[NH2:1]CC([O-:2])=[O:3]"}, "about": "An equilibrium in water at 25 °C and infinite dilution, of the sort that decides what wet etches, cleans and polishes dissolve and keep in solution. A complex here has one central atom, and is given in its lowest form found, with whatever number of bound waters that has. Ions and ligands are crossed to fill series, so many of these species would really precipitate, polymerise or react further, or form too slowly to be seen, and none of that is considered.", "series": ["Binding of C₂H₄NO₂⁻, to give M(III) with 2 × glycinate, at a net charge of +1", "Binding of L, with a charge of −1, to give Ga(III) with 2 × L, at a net charge of +1", "Binding of C₂H₄NO₂⁻, to give Ga(III) with n × glycinate, at a net charge of +3 − n"], "method": {"solvent": "There are two models of the water, both inside a continuum. The fuller one gives each solute 12 explicit outer waters, beyond any that are bound to its centre. The other has no outer waters. The continuum has no hydrogen bonds, and hydrates small or highly charged ions too weakly, so without outer waters a reaction that neutralises charge is often too favourable by many powers of ten.", "structures": "The learned potential OrbMol-v2, with a cheap continuum and corrections from DFT, searched the number of bound waters, the donors, the protons' places, the shape and the conformation. The lowest forms were then relaxed in B3LYP-D4 by PySCF, in C-PCM water with SMD's radii, with def2-SVP on H to F, def2-TZVP on heavier atoms (less the main groups' f functions), and diffuse functions on N, chalcogens and halogens. They were ranked by their free energy in ωB97M-V, the main method, less 8 kJ/mol for each bound water, which is our estimate of its gain from outer waters. The lowest was given outer waters, as were any close second and any likely form with one or two more bound waters, which may last only among outer ones. The lowest of those was then taken, by that method and the potential's vibrations, or by DFT's own where those were in doubt. It's used in every method. The model with no outer waters uses the form from which that cluster was begun, which needn't be its own lowest. Except under its clusters, a species is described below as it is with no outer waters.", "outer_waters": "The learned potential searched about 250 arrangements of the outer waters on that form, and B3LYP-D4 relaxed the whole of the likeliest cluster in which the solute keeps its protons and ligands. Its vibrations are from one-sided differences of DFT's forces, less the potential's estimate of their anharmonic error. A solute X has the chemical potential of X(H₂O)₁₂, less that of (H₂O)₁₂ at a twelfth of the liquid's concentration. One minimum so stands for the liquid's many arrangements. Bound waters may come off as it relaxes, which leaves more than 12 outer ones, and those further ones are subtracted at water's own chemical potential. The solute's conformation isn't searched again among the waters, so it may keep an inner hydrogen bond that they would really open. A free ligand, or an ion with only water's ligands, usually has the mean of two or three independent searches. Any CCSD(T) value with outer waters is ωB97M-V's, plus what CCSD(T) changes in the reaction without them, in which each proton is for this counted as H₃O⁺ less H₂O. There is none if a species has another form among the waters.", "free_energies": "All methods share the terms for nuclear motion: a rigid rotor with B3LYP-D4's unscaled harmonic vibrations, from differences of its forces, with Grimme's free-rotor entropy for modes under about 100 cm⁻¹. Small imaginary wavenumbers, which waters' nearly free turns often give, count as real. The terms include the spin's multiplicity and the symmetry number, which for a complex and its clusters is that of its donors on the nearest ideal polyhedron, halved if it's chiral and its ligand isn't. A linear complex has the whole molecule's, if that is larger. Other forms, conformers and orbital degeneracy aren't counted. Solutes are at 1 mol/L, and water is the pure liquid.", "energies": "Final energies are single points by PySCF, in the def2-TZVPD basis with density fitting, in SMD's continuum of water at 25 °C, with SMD18's radii for Br and I and at least 2 Å for each metal. Elements past Kr have def2's scalar-relativistic core potentials, and there is no other relativity, no spin–orbit coupling and no counterpoise correction. The second continuum is C-PCM, with 1.2 times the van der Waals radii (1.32 Å for H, and at least 2.4 Å for metals) and no surface tensions. The values in a vacuum are on the same structures. There most ions with two or more negative charges don't bind their last electrons, which only the basis holds in. CCSD(T) is a composite estimate of its basis limit in a vacuum, with ωB97M-V's solvation energy added: Hartree–Fock in quadruple zeta, MP2's correlation extrapolated from triple and quadruple zeta (both by PySCF), and Psi4's DLPNO-CCSD(T) less its local MP2 in triple zeta, with its normal cut-offs, but for a tight one on pairs and looser ones on triples. The bases are jun-cc-pV(n+d)Z for H, B to F and Al to Cl, cc-pwCVnZ for the d block, and aug-cc-pwCVnZ less its highest diffuse shell for the heavier p block, with core potentials from Cu on. The d block's outer cores and the heavier p block's d shells are correlated, and other cores are frozen. On 14 small reactions of ours, the local approximation was 0.014 eV (0.6% of their mean size) from canonical CCSD(T) on average, and at most 0.04 eV (3%), and bound every complex a little too weakly.", "water": "With outer waters, a water molecule's chemical potential is the step from (H₂O)₁₂ to (H₂O)₁₃, by the means of about 16 searches of each. Without them, it's that of one molecule in the continuum, at 55.34 mol/L.", "properties": "Charges, spins and Wiberg's bond orders are of ωB97M-V's orbitals in SMD, in intrinsic atomic orbitals that are built on the free atoms' Hartree–Fock orbitals. The frontier levels are that calculation's too, where the lowest empty one is often a diffuse state, and the dipole is about the centre of mass.", "tests": "Of 464 species that were searched again with twice the starts, 13 came out over 14 kJ/mol lower with outer waters, which is 2.5 powers of ten in a constant, and 13 as much higher. The largest fall was 25 kJ/mol. Of 925 searches of outer waters on ions that had several, 1 ended over 25 kJ/mol above their middle one, or the lower of two. Such a stray is left out, but wouldn't be noticed in a complex with a ligand, which nearly always has only one. In 189 reactions with no outer waters, ωB97M-V/def2-QZVPPD was 2.9 kJ/mol from the main method on average (4.2% of their free energies' mean size). In 189 reactions with no outer waters, ωB97M-V by Psi4 was 0.9 kJ/mol from the main method on average (1.3% of their free energies' mean size).", "runs": "The runs below include those on rival forms, whose warnings needn't apply to the forms that are used."}, "results": [{"model": "with 12 outer waters", "equation": "[Ga(C₂H₄NO₂)(H₂O)₄]²⁺ + C₂H₄NO₂⁻ ⇌ [Ga(C₂H₄NO₂)₂(H₂O)₂]⁺ + 2 H₂O", "known_error": "Against 553 binding constants that were measured, or follow from measured constants, ωB97M-V's values with 12 outer waters were 2.5 powers of ten off on average (50% of their mean size), with a mean error of +1.8. The other methods' average misses were: PBE0-D3(BJ) 3.3, r²SCAN-D4 2.9, CCSD(T) 2.5 (on 131). Between like-charged cases that differ only in the ion or the ligand, the 2741 changes were off by 67% of their measured mean size, and 92% of the 1754 of a power of ten or more had the right sign. Within one oxidation state, the 2708 changes were off by 67% of their measured mean size, and 92% of the 1736 of a power of ten or more had the right sign. The check of ωB97M-V, whose marks were 2 powers of ten, 50% and 85%, was missed. For the 172 with a ligand that we class, like this one, as binding by two donors, the mean error was +2.3, with a standard deviation of 1.8. For the 137 with this case's charges, the mean error was +1.3, with a standard deviation of 2.0. For the 7 with this ion, the mean error was +3.3, with a standard deviation of 3.2. For the 20 with this ligand, the mean error was +0.5, with a standard deviation of 1.9.", "scatter": "Independent searches of one solute's outer waters scatter by about 6 kJ/mol, which here is a standard deviation of about 1.5 in the value.", "log₁₀ K of binding": {"ωB97M-V": 9.1, "PBE0-D3(BJ)": 9.5, "r²SCAN-D4": 7.7, "CCSD(T)": 10.5}, "agreement": "The 4 methods agree in sign, and span 2.8, or 31% of ωB97M-V's value. They share the structures and the model of the water, whose errors aren't in that spread."}, {"model": "with no outer waters", "equation": "[Ga(C₂H₄NO₂)(H₂O)₄]²⁺ + C₂H₄NO₂⁻ ⇌ [Ga(C₂H₄NO₂)₂(H₂O)₂]⁺ + 2 H₂O", "known_error": "Against 553 binding constants that were measured, or follow from measured constants, ωB97M-V's values with no outer waters were 9.3 powers of ten off on average (185% of their mean size), with a mean error of +9.3. The other methods' average misses were: PBE0-D3(BJ) 10.0, r²SCAN-D4 10.1, LC-ωPBE-D3(BJ) 10.4, CCSD(T) 9.1 (on 188). Between like-charged cases that differ only in the ion or the ligand, the 2741 changes were off by 121% of their measured mean size, and 93% of the 1754 of a power of ten or more had the right sign. Within one oxidation state, the 2708 changes were off by 120% of their measured mean size, and 93% of the 1736 of a power of ten or more had the right sign. The check of ωB97M-V, whose marks were 2 powers of ten, 50% and 85%, was missed. For the 172 with a ligand that we class, like this one, as binding by two donors, the mean error was +9.8, with a standard deviation of 4.6. For the 137 with this case's charges, the mean error was +7.7, with a standard deviation of 4.2. For the 7 with this ion, the mean error was +16.2, with a standard deviation of 8.6. For the 20 with this ligand, the mean error was +7.0, with a standard deviation of 3.0.", "log₁₀ K of binding": {"ωB97M-V": 19.7, "PBE0-D3(BJ)": 20.5, "r²SCAN-D4": 19.6, "LC-ωPBE-D3(BJ)": 21.3, "CCSD(T)": 21.1}, "agreement": "The 5 methods agree in sign, and span 1.7, or 9% of ωB97M-V's value. They share the structures and the model of the water, whose errors aren't in that spread.", "in_another_continuum": {"ωB97M-V in C-PCM": 27.7}}], "free_energy's_parts_kJ_per_mol": {"ωB97M-V energy in a vacuum": -966.6, "ωB97M-V SMD solvation": 859.4, "B3LYP-D4 nuclear motion, with spin and symmetry": -5.4, "total with no outer waters": -112.6, "ωB97M-V change to the model with outer waters": 60.5, "total with 12 outer waters": -52.1}, "species": [{"species": "[Ga(C₂H₄NO₂)(H₂O)₄]²⁺", "spin": "singlet", "coordination_number": 6, "shape": "octahedral", "opposite_each_other": ["H₂O and H₂O", "H₂O and amine N of C₂H₄NO₂", "H₂O and carboxyl O of C₂H₄NO₂"], "bonds_to_the_centre": [{"donor": "carboxyl O of C₂H₄NO₂", "B3LYP-D4_lengths_Å": [1.932], "ωB97M-V_bond_orders": [0.48]}, {"donor": "amine N of C₂H₄NO₂", "B3LYP-D4_lengths_Å": [2.031], "ωB97M-V_bond_orders": [0.45]}, {"donor": "H₂O", "B3LYP-D4_lengths_Å": [2.013, 2.024, 2.046, 2.051], "ωB97M-V_bond_orders": [0.4, 0.39, 0.37, 0.37]}], "ωB97M-V_charges_e": {"Ga": 1.37, "C₂H₄NO₂": -0.34, "H₂O, on average": 0.24}, "most_positive_proton": {"on": "O", "ωB97M-V_charge_e": 0.456, "B3LYP-D4_bond_length_Å": 0.974}, "ωB97M-V_levels_eV": {"highest filled": -10.547, "lowest empty": 0.218}, "ωB97M-V_dipole_D": 22.87, "ωB97M-V_SMD_solvation_energy_kJ_per_mol": -1090.0, "CCSD_T1_diagnostic": 0.0129, "B3LYP-D4_zero_point_energy_kJ_per_mol": 454.1, "symmetry_number": 1, "searched": {"relaxations by the learned potential": 704, "constitutions ranked by DFT": 79, "forms that DFT began to relax": 24}, "other_forms": [{"form": "[Ga(C₂H₅NO₂)(OH)(H₂O)₄]²⁺", "spin": "singlet", "shape": "octahedral", "donors": {"carboxyl O of C₂H₅NO₂": 1, "H₂O": 4, "OH": 1}, "the_ligands'_movable_protons_are_on": {"amine N": 1}, "free_energy_above_it_with_no_outer_waters_kJ_per_mol": {"ωB97M-V": 6.0, "PBE0-D3(BJ)": 6.6, "r²SCAN-D4": -2.3, "LC-ωPBE-D3(BJ)": 11.8}}, {"form": "[Ga(C₂H₅NO₂)(OH)(H₂O)₃]²⁺", "spin": "singlet", "shape": "octahedral", "donors": {"amine N of C₂H₅NO₂": 1, "carboxyl O of C₂H₅NO₂": 1, "H₂O": 3, "OH": 1}, "the_ligands'_movable_protons_are_on": {"carboxyl O": 1}, "free_energy_above_it_with_no_outer_waters_kJ_per_mol": {"ωB97M-V": 20.6, "PBE0-D3(BJ)": 22.6, "r²SCAN-D4": 21.9, "LC-ωPBE-D3(BJ)": 22.9}}], "forms_compared_with_outer_waters": {"about": "Each is from its own search, and as DFT left it. Their free energies are by ωB97M-V and the learned potential's vibrations, and are unsure by about 10 kJ/mol. ", "forms": [{"form": "[Ga(C₂H₄NO₂)(H₂O)₄]²⁺", "spin": "singlet", "shape": "octahedral", "donors": {"amine N of C₂H₄NO₂": 1, "carboxyl O of C₂H₄NO₂": 1, "H₂O": 4}, "free_energy_kJ_per_mol": 0}, {"form": "[Ga(C₂H₅NO₂)(OH)(H₂O)₄]²⁺", "spin": "singlet", "shape": "octahedral", "donors": {"carboxyl O of C₂H₅NO₂": 1, "H₂O": 4, "OH": 1}, "the_ligands'_movable_protons_are_on": {"amine N": 1}, "free_energy_kJ_per_mol": 26}]}, "its_clusters_with_outer_waters": [{"hydrogen_bonds_given_to_the_outer_waters": 10, "hydrogen_bonds_taken_from_them": 3, "ωB97M-V_charge_on_them_e": 0.64, "B3LYP-D4_bonds_to_the_centre_Å": {"carboxyl O of C₂H₄NO₂": [1.956], "amine N of C₂H₄NO₂": [2.049], "H₂O": [1.987, 2.023, 2.027, 2.055]}, "ωB97M-V_chemical_potential_less_that_with_no_outer_waters_kJ_per_mol": -58.0}]}, {"species": "C₂H₄NO₂⁻", "spin": "singlet", "most_positive_proton": {"on": "N", "ωB97M-V_charge_e": 0.298, "B3LYP-D4_bond_length_Å": 1.021}, "ωB97M-V_most_negative_donor's_charge_e": -0.8, "ωB97M-V_levels_eV": {"highest filled": -9.152, "lowest empty": 1.204}, "ωB97M-V_dipole_D": 8.14, "ωB97M-V_SMD_solvation_energy_kJ_per_mol": -314.9, "CCSD_T1_diagnostic": 0.0159, "B3LYP-D4_zero_point_energy_kJ_per_mol": 174.2, "symmetry_number": 1, "searched": {"relaxations by the learned potential": 132, "constitutions ranked by DFT": 1, "forms that DFT began to relax": 1}, "its_clusters_with_outer_waters": [{"hydrogen_bonds_given_to_the_outer_waters": 0, "hydrogen_bonds_taken_from_them": 6, "ωB97M-V_charge_on_them_e": -0.44, "ωB97M-V_chemical_potential_less_that_with_no_outer_waters_kJ_per_mol": -21.5}, {"hydrogen_bonds_given_to_the_outer_waters": 0, "hydrogen_bonds_taken_from_them": 6, "ωB97M-V_charge_on_them_e": -0.46, "ωB97M-V_chemical_potential_less_that_with_no_outer_waters_kJ_per_mol": -17.7}, {"hydrogen_bonds_given_to_the_outer_waters": 0, "hydrogen_bonds_taken_from_them": 5, "ωB97M-V_charge_on_them_e": -0.42, "ωB97M-V_chemical_potential_less_that_with_no_outer_waters_kJ_per_mol": -10.9}]}, {"species": "[Ga(C₂H₄NO₂)₂(H₂O)₂]⁺", "spin": "singlet", "coordination_number": 6, "shape": "octahedral", "opposite_each_other": ["H₂O and amine N of C₂H₄NO₂", "H₂O and carboxyl O of C₂H₄NO₂", "amine N of C₂H₄NO₂ and carboxyl O of C₂H₄NO₂"], "bonds_to_the_centre": [{"donor": "carboxyl O of C₂H₄NO₂", "B3LYP-D4_lengths_Å": [1.953, 1.964], "ωB97M-V_bond_orders": [0.47, 0.46]}, {"donor": "amine N of C₂H₄NO₂", "B3LYP-D4_lengths_Å": [2.054, 2.065], "ωB97M-V_bond_orders": [0.43, 0.42]}, {"donor": "H₂O", "B3LYP-D4_lengths_Å": [2.074, 2.079], "ωB97M-V_bond_orders": [0.35, 0.34]}], "ωB97M-V_charges_e": {"Ga": 1.29, "C₂H₄NO₂, on average": -0.37, "H₂O, on average": 0.22}, "most_positive_proton": {"on": "O", "ωB97M-V_charge_e": 0.447, "B3LYP-D4_bond_length_Å": 0.973}, "ωB97M-V_levels_eV": {"highest filled": -10.363, "lowest empty": 0.449}, "ωB97M-V_dipole_D": 20.48, "ωB97M-V_SMD_solvation_energy_kJ_per_mol": -483.9, "CCSD_T1_diagnostic": 0.0143, "B3LYP-D4_zero_point_energy_kJ_per_mol": 505.9, "symmetry_number": 0.5, "searched": {"relaxations by the learned potential": 264, "constitutions ranked by DFT": 32, "forms that DFT began to relax": 9}, "B3LYP-D4_harmonic_wavenumbers_cm⁻¹": "37 46 65 74 117 123 135 139 169 185 189 201 210 251 283 309 331 359 369 471 476 494 517 531 537 584 590 637 660 693 702 740 742 921 925 945 948 1065 1070 1118 1137 1165 1168 1318 1321 1338 1343 1366 1372 1420 1424 1576 1580 1586 1602 1675 1682 3089 3091 3153 3155 3475 3476 3539 3540 3723 3726 3796 3796", "B3LYP-D4_atoms_Å": "Ga 0.000 0.000 0.000; N -0.355 0.262 2.006; C -0.644 -1.053 2.621; C -0.925 -2.127 1.569; O -1.351 -3.228 1.924; O -0.666 -1.816 0.340; H -1.146 0.900 2.132; H 0.445 0.709 2.462; H -1.499 -0.991 3.307; H 0.230 -1.388 3.199; N -1.795 0.734 -0.708; C -1.935 0.348 -2.128; C -0.594 -0.071 -2.730; O -0.492 -0.226 -3.948; O 0.377 -0.271 -1.897; H -1.809 1.753 -0.607; H -2.580 0.378 -0.155; H -2.361 1.163 -2.728; H -2.606 -0.519 -2.206; O 0.816 1.911 -0.083; O 1.924 -0.636 0.439; H 1.139 2.161 -0.966; H 2.627 -0.220 -0.090; H 2.045 -1.596 0.338; H 1.538 2.118 0.535", "its_clusters_with_outer_waters": [{"hydrogen_bonds_given_to_the_outer_waters": 7, "hydrogen_bonds_taken_from_them": 4, "ωB97M-V_charge_on_them_e": 0.27, "B3LYP-D4_bonds_to_the_centre_Å": {"carboxyl O of C₂H₄NO₂": [1.988, 2.006], "amine N of C₂H₄NO₂": [2.055, 2.072], "H₂O": [2.011, 2.027]}, "ωB97M-V_chemical_potential_less_that_with_no_outer_waters_kJ_per_mol": -32.3}], "the_first_cluster's_B3LYP-D4_atoms_Å": "Ga 0.000 0.000 0.000; N -0.638 -0.192 1.944; C -0.902 -1.618 2.206; C -1.242 -2.356 0.912; O -1.797 -3.466 0.964; O -0.895 -1.786 -0.184; H -1.520 0.330 2.047; H 0.043 0.190 2.605; H -1.715 -1.755 2.930; H 0.003 -2.091 2.616; N -1.693 0.969 -0.696; C -1.732 0.903 -2.165; C -0.346 0.620 -2.735; O -0.098 0.861 -3.923; O 0.512 0.106 -1.918; H -1.660 1.948 -0.380; H -2.529 0.560 -0.264; H -2.125 1.826 -2.610; H -2.378 0.070 -2.482; O 0.923 1.758 0.410; O 1.720 -0.955 0.415; H 1.551 2.072 -0.300; H 2.550 -0.439 0.178; H 1.811 -1.830 -0.053; H 1.431 1.729 1.280; O 3.927 0.347 -0.255; H 4.324 0.556 0.624; H 3.618 1.207 -0.620; O 2.599 1.602 -3.978; H 1.650 1.354 -4.077; H 3.023 0.746 -3.777; O 2.696 2.540 -1.422; H 2.640 2.274 -2.379; H 3.024 3.451 -1.405; O 4.734 0.931 2.308; H 5.353 1.698 2.415; H 5.119 0.204 2.820; O -3.473 0.399 1.635; H -3.913 -0.273 2.213; H -3.972 1.217 1.774; O -4.673 -1.482 3.242; H -4.250 -2.377 3.198; H -4.602 -1.218 4.171; O 2.095 -3.152 -1.083; H 2.810 -3.732 -0.782; H 2.500 -2.578 -1.774; O 6.336 3.126 2.512; H 7.204 3.004 2.095; H 6.540 3.384 3.426; O 2.095 1.519 2.730; H 2.042 2.303 3.297; H 3.061 1.320 2.643; O -3.516 -3.965 3.018; H -2.828 -3.832 2.319; H -3.022 -4.210 3.815; O 2.962 -1.012 -2.657; H 3.529 -0.670 -1.941; H 2.081 -0.624 -2.450; O -1.138 3.677 0.577; H -0.301 3.168 0.576; H -0.981 4.416 -0.030"}], "run_times": ["a search by a learned potential (OrbMol-v2, with a cheap continuum), with single points by B3LYP-D4 in C-PCM water in PySCF, 4 runs (3 to 25 atoms): 18 to 511 s each on 8 vCPUs (AMD EPYC).", "relaxation of the likeliest forms by B3LYP-D4 in C-PCM water, in PySCF, 5 runs (22 to 25 atoms): 200 to 664 s each on 8 vCPUs (AMD EPYC, Intel Xeon).", "a search by a learned potential (OrbMol-v2, with a cheap continuum), with single points and forces by B3LYP-D4 in C-PCM water in PySCF, 2 runs (25 atoms): 768 to 880 s each on 8 vCPUs (AMD EPYC).", "relaxation of the likeliest forms by B3LYP-D4 in C-PCM water, in PySCF, 2 runs (3 to 9 atoms): 17 to 30 s each on 4 vCPUs (AMD EPYC).", "vibrations by B3LYP-D4 in C-PCM water, in PySCF, 2 runs (3 to 9 atoms): 5 to 64 s each on 4 vCPUs (AMD EPYC, Intel Xeon).", "def2-TZVPD single points in PySCF, in four functionals in SMD water, and in ωB97M-V also in C-PCM and a vacuum, 11 runs (3 to 25 atoms): 11 to 1,075 s each on 4 vCPUs (AMD EPYC).", "vibrations by B3LYP-D4 in C-PCM water, in PySCF, 5 runs (22 to 25 atoms): 376 to 881 s each on 16 vCPUs (AMD EPYC).", "a search of outer waters by a learned potential (OrbMol-v2, with a cheap continuum), 6 runs (45 to 61 atoms): 724 to 1,632 s each on 32 vCPUs (AMD EPYC, Intel Xeon).", "relaxation with outer waters by B3LYP-D4 in C-PCM water, in PySCF, 5 runs (45 to 61 atoms): 525 to 1,113 s each on 16 vCPUs (AMD EPYC).", "def2-TZVPD single points in PySCF, in three functionals in SMD water, 3 runs (58 to 61 atoms): 1,158 to 1,210 s each on 32 vCPUs (AMD EPYC, Intel Xeon).", "vibrations with outer waters by B3LYP-D4 in C-PCM water, in PySCF, 9 runs (45 to 61 atoms): 1,414 to 2,295 s each on 32 vCPUs (AMD EPYC, Intel Xeon).", "def2-TZVPD single points in PySCF, in three functionals in SMD water, 3 runs (45 atoms): 602 to 894 s each on 16 vCPUs (AMD EPYC).", "a search by a learned potential (OrbMol-v2, with a cheap continuum), with single points and forces by B3LYP-D4 in C-PCM water in PySCF (31 atoms): 905 s on 16 vCPUs (AMD EPYC).", "relaxation of the likeliest forms by B3LYP-D4 in C-PCM water, in PySCF (28 atoms): 837 s on 16 vCPUs (AMD EPYC).", "def2-TZVPD single points in PySCF, in four functionals in SMD water, and in ωB97M-V also in C-PCM and a vacuum, 2 runs (25 atoms): 612 to 640 s each on 8 vCPUs (Intel Xeon).", "relaxation with outer waters by B3LYP-D4 in C-PCM water, in PySCF (61 atoms): 949 s on 32 vCPUs (AMD EPYC)."]}